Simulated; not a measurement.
{"formula": "Ca3AuIn2", "space_group": "P4/mmm", "property": "Mössbauer parameters", "of": {"nucleus": "197Au"}, "method": {"name": "r²SCAN", "program": "dft", "known_error": "Those of linear gold(I) were 11 to 38% too small, and those of square-planar gold(III) up to 1.9 mm/s off, most of all where the measured one is near zero."}, "notes": ["Spin–orbit coupling is left out, which can move the gradients at and beside Au and In. In our tests it moved some heavy elements' by next to nothing, and Bi's in Bi₂Se₃ by over half.", "The line was fitted to shifts from −1.47 to +2.45 mm/s, so one outside that range may be further off."], "structure": {"cell": {"a": 3.7, "c": 11.658}, "sites": [["Ca", "1a", 0, 0, 0], ["Ca", "2g", 0, 0, 0.3499], ["Au", "1d", 0.5, 0.5, 0.5], ["In", "2h", 0.5, 0.5, 0.172]], "relaxed_in": "r²SCAN", "starting_structure": "a calculated one from the Alexandria database"}, "values": {"sites": {"Au": {"isomer_shift_mm_per_s": null, "quadrupole_splitting_mm_per_s": -0.3, "Vzz_1e21_V_per_m2": -2.81, "asymmetry": 0, "Vzz_axis": "along c"}}}, "ground_state": {"method": "r²SCAN", "program": "dft", "energy_above_hull_meV_per_atom": 27, "magnetic_order": "none"}, "notes_on_the_results": {"notes": ["The parameters are for atoms at rest. Velocities are for the γ ray of 77.3 keV. The splitting has the sign of eQVzz, for the ground level's tabulated quadrupole moment Q of +547 mb (Stone, IAEA, INDC(NDS)-0833, 2021).", "At Au the isomer shift comes out as +6.20 mm/s.", "By Löwdin's projections in the DFT code, Au's d orbitals hold 9.69 electrons, and dxy + dx²−y² − (dxz + dyz)/2 − dz² is 0.00, with z along the axis of Vzz. These counts move charge from anions to cations, so they compare only between sites with like neighbours, and to about 0.03 electron. A positive imbalance makes Vzz more positive, but uneven p orbitals, which aren't counted, often outweigh it.", "The isomer shift is against a source in Pt, from the density at the nucleus by a straight line that is fitted to the measured shifts of 12 sites. It misses those by nearly a fifth of their range, so the shift isn't given as a value."]}, "run_times": {"this_property": ["r²SCAN single point with electric field gradients (6 atoms, 2,420 k-points): 34 s on 4 vCPUs (Intel Xeon).", "r²SCAN single point with electric field gradients on a coarser k-mesh as a check (6 atoms, 1,152 k-points): 20 s on 4 vCPUs (Intel Xeon).", "r²SCAN single point (6 atoms, 588 k-points): 11 s on 4 vCPUs (AMD EPYC).", "Together these used 4.3 vCPU-minutes."]}}